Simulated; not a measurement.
{"formula": "PbLaO2(NO3)", "space_group": "Cm", "property": "band gap", "method": {"name": "HSE06, without phonons or spin–orbit coupling, but for the values that name the coupling", "program": "dft", "known_error": "In our tests on 150 semiconductors to which it gave 1 to 4 eV, HSE06 missed the measured gap by 0.3 eV on average, and was up to about 1 eV too narrow in ionic ones."}, "notes": ["HSE06's band edges were sought on its k-mesh, at points where the ground state's bands lie at or near their edges, and where its own levels pointed to a narrower gap. So a place that symmetry doesn't fix is usually taken from those bands, and is only rough.", "The change that spin–orbit coupling makes to the gap is from HSE06 made self-consistent with it.", "Coordinates of k are in the reciprocal axes of the conventional cell."], "values": {"band_gap_eV": 3.35, "gap_type": "indirect", "valence_top_at": "zone-boundary point k = (0, 0, 0.5)", "conduction_bottom_at": "near k = (0.49, 0, −0.26)", "least_direct_gap_eV": 3.47, "least_direct_gap_at": "zone-boundary point k = (0, 0, 0.5)", "band_gap_with_spin_orbit_eV": 3.37, "least_direct_gap_with_spin_orbit_eV": 3.49}, "structure": {"cell": {"a": 13.417, "b": 4.651, "c": 3.843, "beta": 96.89}, "sites": [["Pb", "2a", 0, 0, 0], ["La", "2a", 0.3388, 0, 0.4246], ["N", "2a", 0.6865, 0, 0.7545], ["O", "2a", 0.4322, 0, 0.9668], ["O", "2a", 0.6177, 0, 0.5101], ["O", "2a", 0.8982, 0, 0.4605], ["O", "4b", 0.2221, 0.2668, 0.8789]], "relaxed_in": "r²SCAN+rVV10", "starting_structure": "a calculated one from the Materials Project"}, "ground_state": {"method": "r²SCAN+rVV10", "program": "dft", "energy_above_hull_meV_per_atom": 63, "band_gap_eV": 2.45, "band_gap_with_spin_orbit_eV": 2.47, "magnetic_order": "none"}, "run_times": {"this_property": ["HSE06 single point with band energies, 2 runs (8 atoms): 9 s (36 k-points, bands at 2 k-points) and 14 s (75 k-points, bands at 7 k-points) on 16 vCPUs (AMD EPYC).", "HSE06+SOC single point with band energies (8 atoms, 36 k-points, bands at 2 k-points): 41 s on 16 vCPUs (AMD EPYC).", "Together these used 17 vCPU-minutes."]}}